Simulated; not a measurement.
{"material": "amorphous La₀.₇Sr₀.₃O₁.₃₅ on GaN", "family": "amorphous insulators on GaN and silicon carbide", "design": {"channel": "GaN", "host": "La", "guest": "Sr", "share": 0.3, "nitrogen": 0}, "what": "one periodic stack of amorphous La₀.₇Sr₀.₃O₁.₃₅ and GaN(0001), with two interfaces", "formula": "Ga120La28Sr12H18N120O63", "method": "Quenched from the melt with the learned potential PET-MAD, and partly relaxed in r²SCAN with the channel's inner planes held. The barriers use this stack's line-up, HSE06 edges for the channel, and dielectric-dependent PBE0 edges for the vibrating glass. The channel is two mirrored halves, whose backs are capped with hydrogen and face each other across a gap.", "check_against_measurements": {"summary": "Barriers for holes were compared with 18 photoemission values from three groups, mostly of simple oxides on GaN. A change of insulator within one group's values was 0.63 eV off, against 1.03 eV for predicting no change, but among the metal oxides alone it was hardly better than predicting no change. Barriers for electrons failed the same check (1.6 eV off, no better than no change), and oxynitrides, the interface's own dipole and the other properties are unchecked.", "properties": {"barrier for holes": {"bar": "missed, with an error in a change of 0.63 eV, where 0.5 was allowed and predicting no change gives 1.03", "least_change_taken_as_resolved": "0.65 eV"}}, "failed": {"barrier for electrons": "an error in a change of 1.63 eV, against a bar of 0.50 and 1.60 for predicting no change"}}, "known_limit": "Against 12 measured cases on GaN and SiC, ten of this method's conduction edges were within about 0.8 eV, as often high as low. MgO's was about 3 eV too low, and that of an oxide of Al and Ti 1.5 eV too high. So a change in the barrier for electrons between insulators was no better than predicting none.", "caveats": ["By our own rule, a cell is partly crystallised if its cations' strongest Bragg peak is over half a perfect crystal's. Glassy ones have 0.15 to 0.4 of it, and some lie between.", "The hybrid's gaps of these glasses can miss those of real films by about 2 eV either way. Silica's is 9.9 eV against a measured 8.9 (Afanas'ev and Stesmans, 2000), and MgO's barriers on GaN are 2.3 eV for holes and 0.1 for electrons, against a measured 1.2 and 2.8 (Supardan and colleagues, 2019)."], "caution": "Some of these results are doubtful; see the notes after them.", "against_photoemission": "This very pair wasn't compared. In the check's La₂O₃ on GaN, the barrier for holes is 0.97 eV below one group's measured value. This design may miss by another amount.", "quench_ps": 13.8, "partly_crystallised": false, "strongest_bragg_peak_of_the_cations": 0.362, "barriers_ev": {"electrons": 1.352, "holes": 0.254}, "r2scan_gap_at_one_k_point_ev": 2.054, "largest_force_left_ev_angstrom": 0.149, "structure_from_learned_potential": {"lattice_angstrom": [[9.567, 5.524, 0.0], [-9.567, 5.524, 0.0], [0.0, 0.0, 49.679]], "sites_fractional": [["Ga", 0.9986, 0.5014, 0.5576], ["Ga", 0.1732, 0.8557, 0.5627], ["Ga", 0.9992, 0.998, 0.555], ["Ga", 0.165, 0.3331, 0.5665], ["Ga", 0.3351, 0.6723, 0.5668], ["Ga", 0.3171, 0.1433, 0.563], ["Ga", 0.4916, 0.492, 0.5674], ["Ga", 0.6744, 0.8285, 0.5665], ["Ga", 0.5057, 0.0039, 0.5638], ["Ga", 0.6585, 0.3282, 0.5682], ["Ga", 0.842, 0.6669, 0.5665], ["Ga", 0.8311, 0.1677, 0.5683], ["N", 0.1659, 0.6753, 0.5537], ["N", 0.3433, 0.9986, 0.5479], ["N", 0.1653, 0.1684, 0.5506], ["N", 0.3294, 0.5019, 0.5532], ["N", 0.507, 0.8329, 0.5532], ["N", 0.4878, 0.3221, 0.5539], ["N", 0.6678, 0.6582, 0.5536], ["N", 0.8325, 0.0018, 0.5521], ["N", 0.6722, 0.1717, 0.5524], ["N", 0.8279, 0.4955, 0.5523], ["N", 0.9981, 0.8307, 0.5495], ["N", 0.9989, 0.3331, 0.5525], ["Ga", 0.1692, 0.6695, 0.5122], ["Ga", 0.3355, 0.0006, 0.5103], ["Ga", 0.1694, 0.1697, 0.511], ["Ga", 0.3336, 0.5006, 0.5135], ["Ga", 0.5011, 0.8335, 0.5133], ["Ga", 0.4992, 0.3324, 0.5136], ["Ga", 0.6664, 0.6652, 0.5136], ["Ga", 0.8297, 0.0002, 0.5119], ["Ga", 0.6676, 0.1682, 0.5132], ["Ga", 0.8298, 0.4988, 0.5123], ["Ga", 0.9991, 0.8302, 0.5105], ["Ga", 0.9995, 0.3306, 0.5123], ["N", 0.0, 0.5, 0.4996], ["N", 0.1667, 0.8333, 0.4996], ["N", 0.0, 0.0, 0.4996], ["N", 0.1667, 0.3333, 0.4996], ["N", 0.3333, 0.6667, 0.4996], ["N", 0.3333, 0.1667, 0.4996], ["N", 0.5, 0.5, 0.4996], ["N", 0.6667, 0.8333, 0.4996], ["N", 0.5, 0.0, 0.4996], ["N", 0.6667, 0.3333, 0.4996], ["N", 0.8333, 0.6667, 0.4996], ["N", 0.8333, 0.1667, 0.4996], ["Ga", 0.0, 0.5, 0.4602], ["Ga", 0.1667, 0.8333, 0.4602], ["Ga", 0.0, 0.0, 0.4602], ["Ga", 0.1667, 0.3333, 0.4602], ["Ga", 0.3333, 0.6667, 0.4602], ["Ga", 0.3333, 0.1667, 0.4602], ["Ga", 0.5, 0.5, 0.4602], ["Ga", 0.6667, 0.8333, 0.4602], ["Ga", 0.5, 0.0, 0.4602], ["Ga", 0.6667, 0.3333, 0.4602], ["Ga", 0.8333, 0.6667, 0.4602], ["Ga", 0.8333, 0.1667, 0.4602], ["N", 0.1667, 0.6667, 0.4473], ["N", 0.3333, 1.0, 0.4473], ["N", 0.1667, 0.1667, 0.4473], ["N", 0.3333, 0.5, 0.4473], ["N", 0.5, 0.8333, 0.4473], ["N", 0.5, 0.3333, 0.4473], ["N", 0.6667, 0.6667, 0.4473], ["N", 0.8333, 1.0, 0.4473], ["N", 0.6667, 0.1667, 0.4473], ["N", 0.8333, 0.5, 0.4473], ["N", 0.0, 0.8333, 0.4473], ["N", 1.0, 0.3333, 0.4473], ["Ga", 0.1667, 0.6667, 0.4079], ["Ga", 0.3333, 1.0, 0.4079], ["Ga", 0.1667, 0.1667, 0.4079], ["Ga", 0.3333, 0.5, 0.4079], ["Ga", 0.5, 0.8333, 0.4079], ["Ga", 0.5, 0.3333, 0.4079], ["Ga", 0.6667, 0.6667, 0.4079], ["Ga", 0.8333, 1.0, 0.4079], ["Ga", 0.6667, 0.1667, 0.4079], ["Ga", 0.8333, 0.5, 0.4079], ["Ga", 0.0, 0.8333, 0.4079], ["Ga", 1.0, 0.3333, 0.4079], ["N", 0.0, 0.5, 0.3951], ["N", 0.1667, 0.8333, 0.3951], ["N", 0.0, 0.0, 0.3951], ["N", 0.1667, 0.3333, 0.3951], ["N", 0.3333, 0.6667, 0.3951], ["N", 0.3333, 0.1667, 0.3951], ["N", 0.5, 0.5, 0.3951], ["N", 0.6667, 0.8333, 0.3951], ["N", 0.5, 0.0, 0.3951], ["N", 0.6667, 0.3333, 0.3951], ["N", 0.8333, 0.6667, 0.3951], ["N", 0.8333, 0.1667, 0.3951], ["Ga", 0.0, 0.5, 0.3557], ["Ga", 0.1667, 0.8333, 0.3557], ["Ga", 0.0, 0.0, 0.3557], ["Ga", 0.1667, 0.3333, 0.3557], ["Ga", 0.3333, 0.6667, 0.3557], ["Ga", 0.3333, 0.1667, 0.3557], ["Ga", 0.5, 0.5, 0.3557], ["Ga", 0.6667, 0.8333, 0.3557], ["Ga", 0.5, 0.0, 0.3557], ["Ga", 0.6667, 0.3333, 0.3557], ["Ga", 0.8333, 0.6667, 0.3557], ["Ga", 0.8333, 0.1667, 0.3557], ["N", 0.1667, 0.6667, 0.3428], ["N", 0.3333, 1.0, 0.3428], ["N", 0.1667, 0.1667, 0.3428], ["N", 0.3333, 0.5, 0.3428], ["N", 0.5, 0.8333, 0.3428], ["N", 0.5, 0.3333, 0.3428], ["N", 0.6667, 0.6667, 0.3428], ["N", 0.8333, 1.0, 0.3428], ["N", 0.6667, 0.1667, 0.3428], ["N", 0.8333, 0.5, 0.3428], ["N", 0.0, 0.8333, 0.3428], ["N", 1.0, 0.3333, 0.3428], ["H", 0.3333, 1.0, 0.3222], ["H", 0.1667, 0.1667, 0.3222], ["H", 0.3333, 0.5, 0.3222], ["H", 0.5, 0.8333, 0.3222], ["H", 0.6667, 0.6667, 0.3222], ["H", 0.6667, 0.1667, 0.3222], ["H", 0.8333, 0.5, 0.3222], ["H", 0.0, 0.8333, 0.3222], ["H", 1.0, 0.3333, 0.3222], ["Ga", 0.9921, 0.4823, 0.999], ["Ga", 0.1682, 0.8407, 0.9976], ["Ga", 0.998, 0.997, 0.0108], ["Ga", 0.1701, 0.331, 0.9965], ["Ga", 0.3243, 0.6687, 0.9983], ["Ga", 0.3343, 0.1614, 0.0099], ["Ga", 0.4957, 0.4991, 0.0005], ["Ga", 0.6603, 0.8208, 0.9959], ["Ga", 0.508, 0.0017, 0.9994], ["Ga", 0.6616, 0.3365, 0.9999], ["Ga", 0.8393, 0.666, 0.0011], ["Ga", 0.8443, 0.1596, 0.9985], ["N", 0.1562, 0.665, 0.0111], ["N", 0.3378, 0.9962, 0.0139], ["N", 0.1675, 0.1655, 0.0136], ["N", 0.3281, 0.5011, 0.0118], ["N", 0.4995, 0.8297, 0.0114], ["N", 0.4956, 0.333, 0.0147], ["N", 0.6674, 0.6617, 0.0125], ["N", 0.8256, 0.9876, 0.0134], ["N", 0.6762, 0.1711, 0.0114], ["N", 0.8326, 0.4958, 0.0131], ["N", 0.0044, 0.8336, 0.0147], ["N", 0.0057, 0.3248, 0.0131], ["Ga", 0.165, 0.6656, 0.0511], ["Ga", 0.3338, 0.9958, 0.0535], ["Ga", 0.1672, 0.17, 0.0544], ["Ga", 0.3321, 0.5006, 0.0514], ["Ga", 0.5, 0.832, 0.0513], ["Ga", 0.5029, 0.3366, 0.0539], ["Ga", 0.667, 0.6671, 0.0518], ["Ga", 0.828, 0.9984, 0.0531], ["Ga", 0.6685, 0.1678, 0.0513], ["Ga", 0.8339, 0.4991, 0.0522], ["Ga", 0.0007, 0.83, 0.0539], ["Ga", 0.0008, 0.3325, 0.0519], ["N", 0.0, 0.5, 0.0652], ["N", 0.1667, 0.8333, 0.0652], ["N", 0.0, 0.0, 0.0652], ["N", 0.1667, 0.3333, 0.0652], ["N", 0.3333, 0.6667, 0.0652], ["N", 0.3333, 0.1667, 0.0652], ["N", 0.5, 0.5, 0.0652], ["N", 0.6667, 0.8333, 0.0652], ["N", 0.5, 0.0, 0.0652], ["N", 0.6667, 0.3333, 0.0652], ["N", 0.8333, 0.6667, 0.0652], ["N", 0.8333, 0.1667, 0.0652], ["Ga", 0.0, 0.5, 0.1046], ["Ga", 0.1667, 0.8333, 0.1046], ["Ga", 0.0, 0.0, 0.1046], ["Ga", 0.1667, 0.3333, 0.1046], ["Ga", 0.3333, 0.6667, 0.1046], ["Ga", 0.3333, 0.1667, 0.1046], ["Ga", 0.5, 0.5, 0.1046], ["Ga", 0.6667, 0.8333, 0.1046], ["Ga", 0.5, 0.0, 0.1046], ["Ga", 0.6667, 0.3333, 0.1046], ["Ga", 0.8333, 0.6667, 0.1046], ["Ga", 0.8333, 0.1667, 0.1046], ["N", 0.1667, 0.6667, 0.1174], ["N", 0.3333, 1.0, 0.1174], ["N", 0.1667, 0.1667, 0.1174], ["N", 0.3333, 0.5, 0.1174], ["N", 0.5, 0.8333, 0.1174], ["N", 0.5, 0.3333, 0.1174], ["N", 0.6667, 0.6667, 0.1174], ["N", 0.8333, 1.0, 0.1174], ["N", 0.6667, 0.1667, 0.1174], ["N", 0.8333, 0.5, 0.1174], ["N", 0.0, 0.8333, 0.1174], ["N", 1.0, 0.3333, 0.1174], ["Ga", 0.1667, 0.6667, 0.1568], ["Ga", 0.3333, 1.0, 0.1568], ["Ga", 0.1667, 0.1667, 0.1568], ["Ga", 0.3333, 0.5, 0.1568], ["Ga", 0.5, 0.8333, 0.1568], ["Ga", 0.5, 0.3333, 0.1568], ["Ga", 0.6667, 0.6667, 0.1568], ["Ga", 0.8333, 1.0, 0.1568], ["Ga", 0.6667, 0.1667, 0.1568], ["Ga", 0.8333, 0.5, 0.1568], ["Ga", 0.0, 0.8333, 0.1568], ["Ga", 1.0, 0.3333, 0.1568], ["N", 0.0, 0.5, 0.1697], ["N", 0.1667, 0.8333, 0.1697], ["N", 0.0, 0.0, 0.1697], ["N", 0.1667, 0.3333, 0.1697], ["N", 0.3333, 0.6667, 0.1697], ["N", 0.3333, 0.1667, 0.1697], ["N", 0.5, 0.5, 0.1697], ["N", 0.6667, 0.8333, 0.1697], ["N", 0.5, 0.0, 0.1697], ["N", 0.6667, 0.3333, 0.1697], ["N", 0.8333, 0.6667, 0.1697], ["N", 0.8333, 0.1667, 0.1697], ["Ga", 0.0, 0.5, 0.2091], ["Ga", 0.1667, 0.8333, 0.2091], ["Ga", 0.0, 0.0, 0.2091], ["Ga", 0.1667, 0.3333, 0.2091], ["Ga", 0.3333, 0.6667, 0.2091], ["Ga", 0.3333, 0.1667, 0.2091], ["Ga", 0.5, 0.5, 0.2091], ["Ga", 0.6667, 0.8333, 0.2091], ["Ga", 0.5, 0.0, 0.2091], ["Ga", 0.6667, 0.3333, 0.2091], ["Ga", 0.8333, 0.6667, 0.2091], ["Ga", 0.8333, 0.1667, 0.2091], ["N", 0.1667, 0.6667, 0.222], ["N", 0.3333, 1.0, 0.222], ["N", 0.1667, 0.1667, 0.222], ["N", 0.3333, 0.5, 0.222], ["N", 0.5, 0.8333, 0.222], ["N", 0.5, 0.3333, 0.222], ["N", 0.6667, 0.6667, 0.222], ["N", 0.8333, 1.0, 0.222], ["N", 0.6667, 0.1667, 0.222], ["N", 0.8333, 0.5, 0.222], ["N", 0.0, 0.8333, 0.222], ["N", 1.0, 0.3333, 0.222], ["H", 0.3333, 1.0, 0.2425], ["H", 0.1667, 0.1667, 0.2425], ["H", 0.3333, 0.5, 0.2425], ["H", 0.5, 0.8333, 0.2425], ["H", 0.6667, 0.6667, 0.2425], ["H", 0.6667, 0.1667, 0.2425], ["H", 0.8333, 0.5, 0.2425], ["H", 0.0, 0.8333, 0.2425], ["H", 1.0, 0.3333, 0.2425], ["La", 0.4216, 0.1482, 0.6277], ["O", 0.8697, 0.1601, 0.744], ["O", 0.651, 0.3396, 0.6047], ["O", 0.4944, 0.0193, 0.5999], ["Sr", 0.2889, 0.0248, 0.8642], ["O", 0.8859, 0.9636, 0.7955], ["Sr", 0.1064, 0.4052, 0.7472], ["La", 0.7593, 0.7516, 0.8194], ["O", 0.8711, 0.1283, 0.963], ["O", 0.1755, 0.1329, 0.7242], ["O", 0.5859, 0.8852, 0.7155], ["O", 0.2177, 0.546, 0.7091], ["Sr", 0.8239, 0.0793, 0.6966], ["O", 0.9654, 0.085, 0.9076], ["La", 0.9196, 0.6923, 0.881], ["O", 0.2722, 0.3539, 0.7711], ["La", 0.4621, 0.9944, 0.6919], ["O", 0.7028, 0.1828, 0.675], ["O", 0.8567, 0.4797, 0.7244], ["O", 0.0819, 0.5506, 0.6469], ["La", 0.6608, 0.3935, 0.8177], ["O", 0.1872, 0.2989, 0.9605], ["O", 0.4793, 0.49, 0.6041], ["La", 0.6916, 0.5699, 0.9386], ["O", 0.7935, 0.4931, 0.8561], ["O", 0.468, 0.7983, 0.9033], ["La", 0.3621, 0.9167, 0.931], ["O", 0.4261, 0.1776, 0.6766], ["O", 0.901, 0.6848, 0.6018], ["La", 0.329, 0.854, 0.7551], ["O", 0.7298, 0.2313, 0.8043], ["La", 0.7255, 0.9485, 0.8954], ["O", 0.8662, 0.8378, 0.7396], ["La", 0.9984, 0.0747, 0.6195], ["O", 0.5411, 0.5238, 0.8301], ["O", 0.2414, 0.8434, 0.7122], ["La", 0.373, 0.4128, 0.8668], ["O", 0.8382, 0.1581, 0.6049], ["La", 0.0547, 0.0071, 0.7615], ["O", 0.2809, 0.5289, 0.8407], ["Sr", 0.095, 0.7303, 0.8098], ["O", 0.3356, 0.8557, 0.8392], ["Sr", 0.4678, 0.6386, 0.7], ["Sr", 0.8347, 0.3435, 0.6328], ["La", 0.5804, 0.0214, 0.8258], ["O", 0.5111, 0.4218, 0.9059], ["O", 0.4775, 0.4891, 0.9641], ["Sr", 0.048, 0.6427, 0.9425], ["O", 0.6635, 0.7951, 0.9594], ["O", 0.7971, 0.77, 0.9074], ["La", 0.6501, 0.3044, 0.8878], ["O", 0.8846, 0.696, 0.9655], ["O", 0.7251, 0.9398, 0.8491], ["La", 0.399, 0.2848, 0.7423], ["O", 0.0606, 0.7956, 0.6651], ["O", 0.7429, 0.4891, 0.6569], ["O", 0.4193, 0.1147, 0.9081], ["O", 0.605, 0.369, 0.7702], ["La", 0.6552, 0.3609, 0.6919], ["La", 0.5378, 0.8683, 0.6252], ["La", 0.3769, 0.5503, 0.7979], ["O", 0.4935, 0.1266, 0.7336], ["Sr", 0.9175, 0.9297, 0.9468], ["O", 0.993, 0.847, 0.8435], ["O", 0.8431, 0.6239, 0.796], ["O", 0.183, 0.8941, 0.962], ["O", 0.8314, 0.5027, 0.9143], ["La", 0.6839, 0.6116, 0.627], ["O", 0.5568, 0.4848, 0.7193], ["La", 0.7603, 0.5961, 0.7509], ["La", 0.1352, 0.7576, 0.6267], ["O", 0.3288, 0.6956, 0.6035], ["O", 0.1809, 0.9079, 0.7766], ["La", 0.0346, 0.2912, 0.9278], ["O", 0.5159, 0.6762, 0.6524], ["Sr", 0.2844, 0.4963, 0.6306], ["O", 0.2407, 0.4791, 0.9035], ["O", 0.5505, 0.9688, 0.7791], ["La", 0.698, 0.2185, 0.7591], ["La", 0.1499, 0.0252, 0.6811], ["O", 0.5349, 0.1868, 0.8477], ["O", 0.9683, 0.427, 0.9633], ["La", 0.0728, 0.6239, 0.6931], ["Sr", 0.9956, 0.0732, 0.841], ["O", 0.1433, 0.3003, 0.6024], ["O", 0.5172, 0.026, 0.9633], ["O", 0.3704, 0.9173, 0.6485], ["Sr", 0.7284, 0.2264, 0.9478], ["O", 0.6114, 0.6948, 0.78], ["O", 0.9578, 0.0505, 0.6632], ["O", 0.2084, 0.1146, 0.639], ["O", 0.1543, 0.7644, 0.8971], ["La", 0.4158, 0.6128, 0.9353], ["La", 0.2846, 0.6842, 0.8716], ["O", 0.2998, 0.685, 0.9613], ["O", 0.2052, 0.9922, 0.5908], ["O", 0.6245, 0.3503, 0.9643], ["O", 0.7459, 0.1675, 0.9022], ["Sr", 0.3825, 0.2567, 0.9426], ["La", 0.7057, 0.9065, 0.7576], ["O", 0.2307, 0.2004, 0.8543], ["O", 0.2307, 0.6351, 0.7773], ["O", 0.7099, 0.8331, 0.6031]]}, "structure_after_r2scan": {"lattice_angstrom": [[9.567, 5.524, 0.0], [-9.567, 5.524, 0.0], [0.0, 0.0, 49.679]], "sites_fractional": [["Ga", 0.9993, 0.5029, 0.5582], ["Ga", 0.1671, 0.8517, 0.5611], ["Ga", 0.0156, 0.9978, 0.5604], ["Ga", 0.1672, 0.3357, 0.5666], ["Ga", 0.3371, 0.675, 0.5666], ["Ga", 0.3171, 0.1499, 0.5615], ["Ga", 0.4916, 0.4942, 0.5677], ["Ga", 0.6774, 0.8348, 0.5671], ["Ga", 0.5029, 0.0062, 0.5641], ["Ga", 0.6593, 0.3285, 0.5683], ["Ga", 0.8389, 0.6674, 0.5664], ["Ga", 0.8339, 0.1692, 0.5686], ["N", 0.1671, 0.6759, 0.5531], ["N", 0.34, 1.0, 0.5481], ["N", 0.1671, 0.1756, 0.5495], ["N", 0.3308, 0.5047, 0.553], ["N", 0.5088, 0.8378, 0.5532], ["N", 0.4903, 0.3257, 0.5535], ["N", 0.6663, 0.6614, 0.5539], ["N", 0.8441, 0.0043, 0.5536], ["N", 0.6725, 0.1711, 0.5524], ["N", 0.8284, 0.4966, 0.5525], ["N", 0.9924, 0.8246, 0.5483], ["N", 0.0007, 0.3358, 0.5525], ["Ga", 0.169, 0.6693, 0.5123], ["Ga", 0.3354, 0.0006, 0.5104], ["Ga", 0.1671, 0.1687, 0.5111], ["Ga", 0.3334, 0.5005, 0.5137], ["Ga", 0.5018, 0.8343, 0.5136], ["Ga", 0.4992, 0.333, 0.5137], ["Ga", 0.6663, 0.6659, 0.5141], ["Ga", 0.8334, 0.0006, 0.5135], ["Ga", 0.668, 0.1681, 0.5135], ["Ga", 0.83, 0.4994, 0.5127], ["Ga", 0.9979, 0.8315, 0.5104], ["Ga", 0.9998, 0.3309, 0.5127], ["N", 0.0, 0.5, 0.4996], ["N", 0.1667, 0.8333, 0.4996], ["N", 0.0, 0.0, 0.4996], ["N", 0.1667, 0.3333, 0.4996], ["N", 0.3333, 0.6667, 0.4996], ["N", 0.3333, 0.1667, 0.4996], ["N", 0.5, 0.5, 0.4996], ["N", 0.6667, 0.8333, 0.4996], ["N", 0.5, 0.0, 0.4996], ["N", 0.6667, 0.3333, 0.4996], ["N", 0.8333, 0.6667, 0.4996], ["N", 0.8333, 0.1667, 0.4996], ["Ga", 0.0, 0.5, 0.4602], ["Ga", 0.1667, 0.8333, 0.4602], ["Ga", 0.0, 0.0, 0.4602], ["Ga", 0.1667, 0.3333, 0.4602], ["Ga", 0.3333, 0.6667, 0.4602], ["Ga", 0.3333, 0.1667, 0.4602], ["Ga", 0.5, 0.5, 0.4602], ["Ga", 0.6667, 0.8333, 0.4602], ["Ga", 0.5, 0.0, 0.4602], ["Ga", 0.6667, 0.3333, 0.4602], ["Ga", 0.8333, 0.6667, 0.4602], ["Ga", 0.8333, 0.1667, 0.4602], ["N", 0.1667, 0.6667, 0.4473], ["N", 0.3333, 1.0, 0.4473], ["N", 0.1667, 0.1667, 0.4473], ["N", 0.3333, 0.5, 0.4473], ["N", 0.5, 0.8333, 0.4473], ["N", 0.5, 0.3333, 0.4473], ["N", 0.6667, 0.6667, 0.4473], ["N", 0.8333, 1.0, 0.4473], ["N", 0.6667, 0.1667, 0.4473], ["N", 0.8333, 0.5, 0.4473], ["N", 0.0, 0.8333, 0.4473], ["N", 1.0, 0.3333, 0.4473], ["Ga", 0.1667, 0.6667, 0.4079], ["Ga", 0.3333, 1.0, 0.4079], ["Ga", 0.1667, 0.1667, 0.4079], ["Ga", 0.3333, 0.5, 0.4079], ["Ga", 0.5, 0.8333, 0.4079], ["Ga", 0.5, 0.3333, 0.4079], ["Ga", 0.6667, 0.6667, 0.4079], ["Ga", 0.8333, 1.0, 0.4079], ["Ga", 0.6667, 0.1667, 0.4079], ["Ga", 0.8333, 0.5, 0.4079], ["Ga", 0.0, 0.8333, 0.4079], ["Ga", 1.0, 0.3333, 0.4079], ["N", 0.0, 0.5, 0.3951], ["N", 0.1667, 0.8333, 0.3951], ["N", 0.0, 0.0, 0.3951], ["N", 0.1667, 0.3333, 0.3951], ["N", 0.3333, 0.6667, 0.3951], ["N", 0.3333, 0.1667, 0.3951], ["N", 0.5, 0.5, 0.3951], ["N", 0.6667, 0.8333, 0.3951], ["N", 0.5, 0.0, 0.3951], ["N", 0.6667, 0.3333, 0.3951], ["N", 0.8333, 0.6667, 0.3951], ["N", 0.8333, 0.1667, 0.3951], ["Ga", 0.0, 0.5, 0.3557], ["Ga", 0.1667, 0.8333, 0.3557], ["Ga", 0.0, 0.0, 0.3557], ["Ga", 0.1667, 0.3333, 0.3557], ["Ga", 0.3333, 0.6667, 0.3557], ["Ga", 0.3333, 0.1667, 0.3557], ["Ga", 0.5, 0.5, 0.3557], ["Ga", 0.6667, 0.8333, 0.3557], ["Ga", 0.5, 0.0, 0.3557], ["Ga", 0.6667, 0.3333, 0.3557], ["Ga", 0.8333, 0.6667, 0.3557], ["Ga", 0.8333, 0.1667, 0.3557], ["N", 0.1667, 0.6667, 0.3428], ["N", 0.3333, 1.0, 0.3428], ["N", 0.1667, 0.1667, 0.3428], ["N", 0.3333, 0.5, 0.3428], ["N", 0.5, 0.8333, 0.3428], ["N", 0.5, 0.3333, 0.3428], ["N", 0.6667, 0.6667, 0.3428], ["N", 0.8333, 1.0, 0.3428], ["N", 0.6667, 0.1667, 0.3428], ["N", 0.8333, 0.5, 0.3428], ["N", 0.0, 0.8333, 0.3428], ["N", 1.0, 0.3333, 0.3428], ["H", 0.3333, 1.0, 0.3222], ["H", 0.1667, 0.1667, 0.3222], ["H", 0.3333, 0.5, 0.3222], ["H", 0.5, 0.8333, 0.3222], ["H", 0.6667, 0.6667, 0.3222], ["H", 0.6667, 0.1667, 0.3222], ["H", 0.8333, 0.5, 0.3222], ["H", 0.0, 0.8333, 0.3222], ["H", 1.0, 0.3333, 0.3222], ["Ga", 0.993, 0.4886, 0.9983], ["Ga", 0.1686, 0.8446, 0.998], ["Ga", 0.9992, 0.9999, 0.0101], ["Ga", 0.1684, 0.3338, 0.9965], ["Ga", 0.3246, 0.673, 0.9978], ["Ga", 0.3335, 0.1635, 0.0083], ["Ga", 0.4938, 0.5044, 0.9997], ["Ga", 0.6611, 0.8261, 0.9967], ["Ga", 0.5082, 0.0057, 0.999], ["Ga", 0.6608, 0.3437, 0.9996], ["Ga", 0.8403, 0.6715, 0.0009], ["Ga", 0.8418, 0.1652, 0.9979], ["N", 0.1567, 0.6688, 0.0113], ["N", 0.3387, 0.9999, 0.014], ["N", 0.1677, 0.1688, 0.0139], ["N", 0.3263, 0.5046, 0.012], ["N", 0.4996, 0.834, 0.0117], ["N", 0.4931, 0.3369, 0.0142], ["N", 0.6672, 0.665, 0.0126], ["N", 0.828, 0.9939, 0.0131], ["N", 0.6751, 0.1767, 0.0114], ["N", 0.8333, 0.5009, 0.013], ["N", 0.0051, 0.8371, 0.0151], ["N", 0.0043, 0.3296, 0.0127], ["Ga", 0.1649, 0.6661, 0.0508], ["Ga", 0.3341, 0.9969, 0.0531], ["Ga", 0.1676, 0.1702, 0.054], ["Ga", 0.3317, 0.5011, 0.0511], ["Ga", 0.4996, 0.8325, 0.0511], ["Ga", 0.5021, 0.3366, 0.0533], ["Ga", 0.6668, 0.667, 0.0516], ["Ga", 0.8283, 0.999, 0.0527], ["Ga", 0.6684, 0.1686, 0.0509], ["Ga", 0.8341, 0.4998, 0.0518], ["Ga", 0.0008, 0.8307, 0.0538], ["Ga", 0.0007, 0.3332, 0.0514], ["N", 0.0, 0.5, 0.0652], ["N", 0.1667, 0.8333, 0.0652], ["N", 0.0, 0.0, 0.0652], ["N", 0.1667, 0.3333, 0.0652], ["N", 0.3333, 0.6667, 0.0652], ["N", 0.3333, 0.1667, 0.0652], ["N", 0.5, 0.5, 0.0652], ["N", 0.6667, 0.8333, 0.0652], ["N", 0.5, 0.0, 0.0652], ["N", 0.6667, 0.3333, 0.0652], ["N", 0.8333, 0.6667, 0.0652], ["N", 0.8333, 0.1667, 0.0652], ["Ga", 0.0, 0.5, 0.1046], ["Ga", 0.1667, 0.8333, 0.1046], ["Ga", 0.0, 0.0, 0.1046], ["Ga", 0.1667, 0.3333, 0.1046], ["Ga", 0.3333, 0.6667, 0.1046], ["Ga", 0.3333, 0.1667, 0.1046], ["Ga", 0.5, 0.5, 0.1046], ["Ga", 0.6667, 0.8333, 0.1046], ["Ga", 0.5, 0.0, 0.1046], ["Ga", 0.6667, 0.3333, 0.1046], ["Ga", 0.8333, 0.6667, 0.1046], ["Ga", 0.8333, 0.1667, 0.1046], ["N", 0.1667, 0.6667, 0.1174], ["N", 0.3333, 1.0, 0.1174], ["N", 0.1667, 0.1667, 0.1174], ["N", 0.3333, 0.5, 0.1174], ["N", 0.5, 0.8333, 0.1174], ["N", 0.5, 0.3333, 0.1174], ["N", 0.6667, 0.6667, 0.1174], ["N", 0.8333, 1.0, 0.1174], ["N", 0.6667, 0.1667, 0.1174], ["N", 0.8333, 0.5, 0.1174], ["N", 0.0, 0.8333, 0.1174], ["N", 1.0, 0.3333, 0.1174], ["Ga", 0.1667, 0.6667, 0.1568], ["Ga", 0.3333, 1.0, 0.1568], ["Ga", 0.1667, 0.1667, 0.1568], ["Ga", 0.3333, 0.5, 0.1568], ["Ga", 0.5, 0.8333, 0.1568], ["Ga", 0.5, 0.3333, 0.1568], ["Ga", 0.6667, 0.6667, 0.1568], ["Ga", 0.8333, 1.0, 0.1568], ["Ga", 0.6667, 0.1667, 0.1568], ["Ga", 0.8333, 0.5, 0.1568], ["Ga", 0.0, 0.8333, 0.1568], ["Ga", 1.0, 0.3333, 0.1568], ["N", 0.0, 0.5, 0.1697], ["N", 0.1667, 0.8333, 0.1697], ["N", 0.0, 0.0, 0.1697], ["N", 0.1667, 0.3333, 0.1697], ["N", 0.3333, 0.6667, 0.1697], ["N", 0.3333, 0.1667, 0.1697], ["N", 0.5, 0.5, 0.1697], ["N", 0.6667, 0.8333, 0.1697], ["N", 0.5, 0.0, 0.1697], ["N", 0.6667, 0.3333, 0.1697], ["N", 0.8333, 0.6667, 0.1697], ["N", 0.8333, 0.1667, 0.1697], ["Ga", 0.0, 0.5, 0.2091], ["Ga", 0.1667, 0.8333, 0.2091], ["Ga", 0.0, 0.0, 0.2091], ["Ga", 0.1667, 0.3333, 0.2091], ["Ga", 0.3333, 0.6667, 0.2091], ["Ga", 0.3333, 0.1667, 0.2091], ["Ga", 0.5, 0.5, 0.2091], ["Ga", 0.6667, 0.8333, 0.2091], ["Ga", 0.5, 0.0, 0.2091], ["Ga", 0.6667, 0.3333, 0.2091], ["Ga", 0.8333, 0.6667, 0.2091], ["Ga", 0.8333, 0.1667, 0.2091], ["N", 0.1667, 0.6667, 0.222], ["N", 0.3333, 1.0, 0.222], ["N", 0.1667, 0.1667, 0.222], ["N", 0.3333, 0.5, 0.222], ["N", 0.5, 0.8333, 0.222], ["N", 0.5, 0.3333, 0.222], ["N", 0.6667, 0.6667, 0.222], ["N", 0.8333, 1.0, 0.222], ["N", 0.6667, 0.1667, 0.222], ["N", 0.8333, 0.5, 0.222], ["N", 0.0, 0.8333, 0.222], ["N", 1.0, 0.3333, 0.222], ["H", 0.3333, 1.0, 0.2425], ["H", 0.1667, 0.1667, 0.2425], ["H", 0.3333, 0.5, 0.2425], ["H", 0.5, 0.8333, 0.2425], ["H", 0.6667, 0.6667, 0.2425], ["H", 0.6667, 0.1667, 0.2425], ["H", 0.8333, 0.5, 0.2425], ["H", 0.0, 0.8333, 0.2425], ["H", 1.0, 0.3333, 0.2425], ["La", 0.4251, 0.1674, 0.6291], ["O", 0.8743, 0.2049, 0.7443], ["O", 0.6485, 0.34, 0.6042], ["O", 0.4724, 0.0223, 0.5994], ["Sr", 0.2973, 0.0705, 0.8644], ["O", 0.8798, 0.0111, 0.7957], ["Sr", 0.1009, 0.4468, 0.749], ["La", 0.7543, 0.7968, 0.8194], ["O", 0.8615, 0.1397, 0.9622], ["O", 0.1799, 0.1739, 0.7244], ["O", 0.593, 0.9244, 0.7143], ["O", 0.2179, 0.5779, 0.71], ["Sr", 0.8403, 0.1233, 0.6978], ["O", 0.9728, 0.1112, 0.9074], ["La", 0.9204, 0.737, 0.881], ["O", 0.2669, 0.397, 0.7716], ["La", 0.4723, 0.0292, 0.6931], ["O", 0.7062, 0.2163, 0.676], ["O", 0.8523, 0.5122, 0.7259], ["O", 0.08, 0.5809, 0.6481], ["La", 0.6622, 0.4411, 0.8174], ["O", 0.1751, 0.2917, 0.961], ["O", 0.4742, 0.4901, 0.6041], ["La", 0.6937, 0.5966, 0.9392], ["O", 0.7954, 0.5401, 0.8563], ["O", 0.4718, 0.8391, 0.9032], ["La", 0.3581, 0.9445, 0.9307], ["O", 0.422, 0.2091, 0.6749], ["O", 0.8926, 0.6952, 0.602], ["La", 0.3235, 0.9, 0.7563], ["O", 0.7337, 0.2823, 0.804], ["La", 0.7301, 0.9867, 0.8944], ["O", 0.868, 0.8897, 0.7393], ["La", 0.9949, 0.0886, 0.6218], ["O", 0.5393, 0.5712, 0.83], ["O", 0.2412, 0.8848, 0.7118], ["La", 0.3755, 0.4533, 0.8662], ["O", 0.8413, 0.1751, 0.6052], ["La", 0.0534, 0.0601, 0.7623], ["O", 0.2774, 0.5687, 0.8409], ["Sr", 0.0897, 0.7799, 0.8103], ["O", 0.3413, 0.9015, 0.8395], ["Sr", 0.4665, 0.6719, 0.7006], ["Sr", 0.8343, 0.3673, 0.6343], ["La", 0.5862, 0.0704, 0.8248], ["O", 0.5142, 0.457, 0.9057], ["O", 0.4714, 0.5087, 0.9637], ["Sr", 0.0488, 0.6599, 0.9413], ["O", 0.6668, 0.8082, 0.9604], ["O", 0.7849, 0.7996, 0.9079], ["La", 0.6649, 0.3474, 0.8871], ["O", 0.8887, 0.7127, 0.9658], ["O", 0.7253, 0.9811, 0.8489], ["La", 0.3986, 0.3303, 0.7437], ["O", 0.0364, 0.8102, 0.6681], ["O", 0.7317, 0.502, 0.6557], ["O", 0.4342, 0.1478, 0.9087], ["O", 0.6052, 0.4167, 0.7705], ["La", 0.6496, 0.3912, 0.6931], ["La", 0.5225, 0.8745, 0.6259], ["La", 0.3737, 0.5956, 0.798], ["O", 0.5069, 0.1836, 0.7312], ["Sr", 0.9177, 0.9564, 0.9465], ["O", 0.9892, 0.8907, 0.8438], ["O", 0.8424, 0.6716, 0.7957], ["O", 0.1828, 0.9073, 0.9632], ["O", 0.8372, 0.5433, 0.9136], ["La", 0.6732, 0.6259, 0.6275], ["O", 0.5575, 0.5245, 0.7192], ["La", 0.7614, 0.6438, 0.7507], ["La", 0.1222, 0.7966, 0.6295], ["O", 0.3279, 0.6983, 0.6027], ["O", 0.1806, 0.9597, 0.7775], ["La", 0.0395, 0.3162, 0.927], ["O", 0.5054, 0.6861, 0.6522], ["Sr", 0.2705, 0.5086, 0.6323], ["O", 0.2477, 0.5152, 0.904], ["O", 0.5494, 0.0199, 0.7784], ["La", 0.706, 0.2714, 0.7584], ["La", 0.1559, 0.0452, 0.6842], ["O", 0.5398, 0.2349, 0.8478], ["O", 0.9694, 0.4421, 0.9624], ["La", 0.0708, 0.6507, 0.6943], ["Sr", 0.9972, 0.1178, 0.8409], ["O", 0.1516, 0.3045, 0.6027], ["O", 0.5183, 0.0346, 0.9633], ["O", 0.376, 0.9399, 0.6503], ["Sr", 0.7226, 0.2391, 0.9469], ["O", 0.6068, 0.7388, 0.7796], ["O", 0.9894, 0.1107, 0.6649], ["O", 0.1876, 0.0593, 0.6376], ["O", 0.1563, 0.8034, 0.8972], ["La", 0.4326, 0.6526, 0.9336], ["La", 0.2877, 0.7271, 0.8706], ["O", 0.3013, 0.6974, 0.9615], ["O", 0.1634, 0.9935, 0.5856], ["O", 0.6253, 0.3688, 0.9645], ["O", 0.7747, 0.2172, 0.9014], ["Sr", 0.3825, 0.287, 0.9403], ["La", 0.7048, 0.9524, 0.7578], ["O", 0.2319, 0.2401, 0.8545], ["O", 0.2275, 0.6827, 0.7773], ["O", 0.7023, 0.8441, 0.6039]]}, "definitions": "The barrier for holes is the channel's valence edge less the insulator's, and that for electrons is the insulator's conduction edge less the channel's. By our own rule, the glass's valence edge passes over one filled level for every 20 anions, which in oxides usually puts it 0.2 to 0.7 eV under the highest, and with nitrogen can put it further. Its conduction edge passes over up to as many empty levels that are spread over fewer than ten atoms.", "notes_on_the_results": {"caveats": ["Half or more of this design's stacks partly crystallised, so its mean barriers aren't those of a wholly amorphous insulator."]}, "run_times": ["r²SCAN and HSE06 on the channel's crystal (4 atoms): 11 s on 16 vCPUs (Intel Xeon).", "melt, quench and vibrations of the glass with PET-MAD, 6 runs (94 atoms): 1,243 to 1,308 s each on 4 vCPUs (AMD EPYC).", "r²SCAN relaxation of the glass in the DFT code, 6 runs (94 atoms): 327 to 1,416 s each on 16 vCPUs (Intel Xeon).", "levels of the glass in the DFT code, once with HSE06 and twice with dielectric-dependent PBE0, 6 runs (94 atoms): 475 to 871 s each on 16 vCPUs (Intel Xeon).", "melt and quench of the insulator on the channel with PET-MAD, 10 runs (271 atoms): 1,088 to 3,367 s each on 16 vCPUs (AMD EPYC).", "r²SCAN relaxation of the stack in the DFT code, 10 runs (361 atoms): 724 to 1,873 s each on 16 vCPUs (Intel Xeon)."]}